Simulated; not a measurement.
{"formula": "BeAl2S4", "space_group": "I-42m", "property": "phonon spectrum", "method": {"name": "harmonic phonons by finite displacements in r²SCAN", "program": "The DFT code for the forces and phonopy 4.13 for the interpolation, with our own scripts for the force constants and sums", "known_error": "In our tests of r²SCAN on insulators without moments, the highest optical frequency at Γ, without any longitudinal shift, was typically 1.3% from the measured one (91 crystals) and the entropy at 298 K 1.2% (62), with nine in ten within about 6 and 4%, but one soft polar mode was 30% too low."}, "notes": ["The force constants are from frozen waves at 10 distinct wavevectors, on a superlattice that is at least 14 Å across.", "The LO–TO splitting is from Born charges and ε∞ found by perturbation theory with r²SCAN.", "The optical frequencies at Γ are without the shift of the longitudinal modes.", "The sums over the modes are given whether or not the crystal survives to each temperature, and leave out anharmonicity and thermal expansion.", "An instability between the calculated wavevectors could be missed, as could a weak one to a uniform strain.", "The Debye temperature is that of a Debye spectrum with the same mean frequency, and can lie far from the usual one, which rests on the sound waves.", "The dispersion's lines are in the reciprocal axes of the conventional cell, and run from Γ up to the wave that doubles the primitive cell. A point with * is interpolated, which is least sure for the lowest branches, and can make a real mode imaginary. At ζ = 0 the longitudinal modes have their shift for that direction.", "Wavevectors q are in the reciprocal axes of the conventional cell.", "The remaining notes are on the crystal's structure and ground state.", "The gap in r²SCAN is typically 20 to 30% too narrow, by our tests."], "caution": "The crystal's structure or ground state is in some doubt; see the notes after the results.", "structure": {"cell": {"a": 5.167, "c": 10.083}, "sites": [["Be", "2a", 0, 0, 0], ["Al", "4d", 0, 0.5, 0.25], ["S", "8i", 0.2407, 0.2407, 0.1173]], "relaxed_in": "r²SCAN", "starting_structure": "a calculated one, made by putting other elements into a structure from the Materials Project or the Crystallography Open Database and relaxing it with the learned potential PET-OMat"}, "values": {"has_imaginary_modes": false, "highest_frequency_cm-1": 586, "optical_frequencies_at_gamma_cm-1": [163, 163, 191, 233, 233, 233, 246, 354, 360, 419, 419, 427, 427, 445, 457, 514, 530, 530], "highest_longitudinal_frequency_at_gamma_cm-1": 586, "frequencies_at_zone_boundary_cm-1": {"q = (1/2, 0, 1/2)": [98, 127, 145, 153, 174, 185, 194, 217, 247, 266, 304, 345, 427, 431, 432, 437, 445, 483, 494, 544, 573], "q = (1/2, 1/2, 0)": [107, 108, 126, 128, 146, 154, 187, 201, 252, 314, 322, 368, 420, 425, 429, 453, 456, 458, 510, 549, 550], "q = (0, 0, 1)": [119, 119, 152, 152, 155, 159, 195, 195, 202, 285, 294, 378, 416, 416, 428, 430, 430, 534, 540, 563, 563]}, "dispersion_cm-1": {"(ζ, 0, 0)": {"ζ = 0": [0, 0, 0, 163, 170, 191, 233, 233, 236, 246, 354, 360, 419, 420, 427, 445, 457, 463, 514, 530, 586], "ζ = 1/4*": [65, 76, 93, 162, 165, 189, 216, 222, 245, 253, 343, 351, 422, 424, 431, 442, 454, 468, 501, 535, 582], "ζ = 1/2": [117, 118, 128, 156, 160, 195, 202, 221, 237, 265, 321, 334, 427, 430, 435, 437, 445, 475, 499, 544, 576], "ζ = 3/4*": [122, 126, 147, 152, 165, 171, 185, 212, 220, 287, 295, 349, 420, 428, 428, 432, 440, 510, 525, 554, 568], "ζ = 1": [119, 119, 152, 152, 155, 159, 195, 195, 202, 285, 294, 378, 416, 416, 428, 430, 430, 534, 540, 563, 563]}, "(ζ, ζ, 0)": {"ζ = 0": [0, 0, 0, 163, 170, 191, 233, 233, 236, 246, 354, 360, 419, 420, 427, 445, 457, 463, 514, 530, 586], "ζ = 1/8*": [36, 53, 78, 160, 176, 181, 219, 228, 244, 252, 349, 355, 422, 422, 429, 445, 453, 466, 507, 532, 583], "ζ = 1/4": [69, 102, 126, 147, 165, 177, 200, 216, 251, 265, 346, 350, 423, 426, 436, 443, 446, 469, 498, 538, 573], "ζ = 3/8*": [94, 127, 128, 146, 148, 157, 170, 215, 253, 290, 336, 362, 422, 426, 434, 447, 447, 466, 502, 546, 559], "ζ = 1/2": [107, 108, 126, 128, 146, 154, 187, 201, 252, 314, 322, 368, 420, 425, 429, 453, 456, 458, 510, 549, 550]}, "(0, 0, ζ)": {"ζ = 0": [0, 0, 0, 163, 163, 191, 233, 233, 233, 249, 354, 360, 419, 419, 427, 427, 445, 513, 530, 530, 553], "ζ = 1/4*": [38, 38, 52, 163, 163, 186, 225, 228, 228, 255, 353, 358, 419, 419, 428, 428, 443, 515, 535, 535, 552], "ζ = 1/2": [74, 74, 100, 161, 161, 175, 214, 216, 216, 265, 335, 365, 417, 417, 429, 429, 438, 521, 546, 546, 549], "ζ = 3/4*": [104, 104, 139, 158, 158, 164, 201, 201, 206, 275, 311, 374, 416, 416, 430, 430, 431, 529, 544, 558, 558], "ζ = 1": [119, 119, 152, 152, 155, 159, 195, 195, 202, 285, 294, 378, 416, 416, 428, 430, 430, 534, 540, 563, 563]}}, "density_of_states": {"bin_width_cm-1": 40, "percent_of_modes": [0, 1, 7, 12, 13, 7, 6, 3, 8, 0, 18, 8, 6, 6, 4]}, "mean_frequency_cm-1": 319, "mean_frequency_by_element_cm-1": {"Be": 481, "Al": 333, "S": 271}, "debye_temperature_of_the_mean_frequency_K": 611, "widest_gap_cm-1": 38, "branch_groups": [{"branches": 12, "range_cm-1": [0, 378], "kinetic_energy_percent": {"S": 75, "Al": 21}}, {"branches": 9, "range_cm-1": [416, 586], "kinetic_energy_percent": {"Al": 39, "S": 33, "Be": 28}}], "zero_point_energy_meV_per_atom": 59.2, "vibrational_free_energy_meV_per_atom": {"50 K": 59, "100 K": 58, "200 K": 48, "298 K": 31, "600 K": -59, "1000 K": -235}, "vibrational_entropy_J_per_K_mol_atoms": {"50 K": 1.0, "100 K": 4.7, "200 K": 13.1, "298 K": 20.4, "600 K": 35.9, "1000 K": 48.2}, "isochoric_heat_capacity_J_per_K_mol_atoms": {"50 K": 2.7, "100 K": 8.3, "200 K": 16.3, "298 K": 20.1, "600 K": 23.5, "1000 K": 24.4}, "isochoric_specific_heat_at_298_K_J_per_g_K": 0.735, "mean_on_site_force_constant_N_per_m": {"Be": 132, "Al": 210, "S": 170}, "rms_displacement_along_one_axis_at_298_K_Å": {"Be": 0.098, "Al": 0.086, "S": 0.088}, "rms_displacement_along_one_axis_at_0_K_Å": {"Be": 0.069, "Al": 0.051, "S": 0.051}, "rms_displacement_by_axis_at_298_K_Å": {"Be": {"c": 0.094, "perpendicular to c": 0.1}, "Al": {"c": 0.091, "perpendicular to c": 0.084}, "S": {"c": 0.088, "perpendicular to c": 0.089}}}, "ground_state": {"method": "r²SCAN", "program": "dft", "energy_above_hull_meV_per_atom": 0, "magnetic_order": "none"}, "notes_on_the_results": {"notes": ["The zone's boundary is listed only where a wave doubles the cell. The softest mode there has 67% of its kinetic energy on S and 27% on Al.", "The remaining notes are on the crystal's structure and ground state.", "Only estimates put some other structures of this formula higher, so one may still be lower. They rest partly on a stored DFT result in the DFT code's r²SCAN+rVV10, shifted by a fit to the scale of the DFT code's r²SCAN, and partly on a structure that a learned potential relaxed, and DFT didn't."]}, "run_times": {"this_property": ["r²SCAN single point, 30 runs: from 7 s (7 atoms, 128 k-points) to 24 s (14 atoms, 64 k-points) on 4 vCPUs (Intel Xeon), summing to 8.3 min.", "r²SCAN single point, 37 runs (28 atoms, 32 k-points): 9 to 22 s each on 16 vCPUs (Intel Xeon), summing to 8.2 min.", "r²SCAN DFPT permittivity and Born charges with their ground state (7 atoms, 75 k-points, further k-points of its own for the field's response): 10 s on 4 vCPUs (Intel Xeon Platinum 8488C).", "phonopy, phonon spectrum and thermal properties from given force constants (7 atoms): 2 s on 4 vCPUs (Intel Xeon).", "phonopy, phonon density of states from given force constants (7 atoms): 2 s on 4 vCPUs (Intel Xeon).", "phonopy, phonon dispersion from given force constants (7 atoms): 1 s on 4 vCPUs (Intel Xeon).", "Together these used 2.8 vCPU-hours."]}}